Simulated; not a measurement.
{"formula": "Sb2Se", "space_group": "P-3m1", "property": "orbital make-up of the electronic states", "method": {"name": "r²SCAN+rVV10, with Löwdin's projections of the states", "program": "our DFT code", "known_error": "In our tests on 61 crystals, our DFT code and VASP agreed within 0.05 eV on a centre and 1 point on a share nine times in ten, but another choice of orbitals often changes a share by 10 to 60% of itself, and typically moves a centre by 0.1 eV, or by 0.3 for an early metal's d and 0.7 for a metal's p."}, "notes": ["Our DFT code projects the states on free atoms' orbitals, made orthogonal by Löwdin's method, and our own script averages over energy, so counts and shares are approximate.", "A shell's centre is the mean energy of the middle 80% of its filled states, over all its element's atoms, and its marks are the means around their 10% and 90% points. Its count includes its share of the bonds, so a formally empty shell has one too.", "Energies are from the Fermi level, and states are counted down to −17 eV. A shell may have gaps between its marks, so its centre is a mean and needn't be a level. Weight in a distant band can pull a mark far out, and the centre too.", "Densities of states are of both spins, and are converged to about 5%, except beside narrow peaks and in dips. Those at the Fermi level are averaged over about 0.1 eV, so beside a steep edge they take in its tail.", "The rest of the states lies in shells that aren't named, such as most elements' outer s, or in no orbital, as between the atoms.", "These states are calculated without spin–orbit coupling, which would split Sb 5p and Se 4p."], "caution": "The crystal's structure or ground state is in some doubt; see the notes after the results.", "structure": {"cell": {"a": 4.173, "c": 17.314}, "sites": [["Sb", "2c", 0, 0, 0.3368], ["Sb", "2d", "1/3", "2/3", 0.1031], ["Sb", "2d", "1/3", "2/3", 0.4276], ["Se", "1a", 0, 0, 0], ["Se", "2d", "1/3", "2/3", 0.8112]], "relaxed_in": "r²SCAN+rVV10", "starting_structure": "a calculated one, made by putting other elements into a structure from the Materials Project or the Crystallography Open Database and relaxing it with the learned potential PET-OMat"}, "values": {"filled_shells": {"Sb 5s": {"electrons_per_atom": 1.8, "centre_eV": -9.23, "lower_mark_eV": -12.1, "upper_mark_eV": -3.2}, "Sb 5p": {"electrons_per_atom": 2.9, "centre_eV": -3.64, "lower_mark_eV": null, "upper_mark_eV": -1.3}, "Se 4p": {"electrons_per_atom": 4.4, "centre_eV": -3.62, "lower_mark_eV": -6.9, "upper_mark_eV": -1.5}}, "states_at_the_fermi_level_per_eV_per_atom": 0.044, "mean_states_per_eV_per_atom_in_ranges_from_the_fermi_level": {"−1.5 to 0 eV": 0.34, "−0.3 to 0 eV": 0.1, "0 to 0.3 eV": 0.08, "0 to 1.5 eV": 0.46}, "shares_at_the_fermi_level_percent": {"Sb 5p": 72, "Se 4p": 11, "Sb 5s": 9, "the rest": 8}, "states_at_the_fermi_level_per_eV_per_atom_of_its_element": {"Sb 5s": 0.006, "Sb 5p": 0.048, "Se 4p": 0.015}}, "ground_state": {"method": "r²SCAN+rVV10", "program": "our DFT code", "energy_above_hull_meV_per_atom": 20, "magnetic_order": "none"}, "notes_on_the_results": {"notes": ["Part of Sb 5p lies far down, among the s bands, which pull its lower mark down to −8.9 eV, so that isn't given as a value.", "Within 1.5 eV of the Fermi level the density of states, per eV and atom and averaged over about 0.1 eV, is highest (0.77) at −1.20 eV. Within 1.5 eV of the Fermi level it is lowest (0.023) at +0.05 eV.", "The remaining notes are on the crystal's structure and ground state.", "The ground state's bands, in r²SCAN+rVV10, touch or overlap only slightly, and that functional can close a real gap."]}, "run_times": {"this_property": ["Our DFT code, r²SCAN+rVV10 single point with density of states (9 atoms, 300 k-points, 1,296-point k-mesh for the density of states): 21 s on 16 vCPUs (AMD EPYC)."]}}